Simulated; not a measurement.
{"formula": "KPb2Cl5", "space_group": "P2_1/c", "property": "electric field gradients and quadrupole couplings", "method": {"name": "r²SCAN+rVV10", "program": "dft", "known_error": "In our tests on 74 crystals, 83 quadrupole couplings of various elements lay typically 10% from the measured ones, and within 25% four times in five, though small ones can be far off."}, "notes": ["The gradients are for atoms at rest. Vzz is the tensor's principal value of largest size. A coupling is the size of eQVzz/h, for the isotope's tabulated quadrupole moment Q (Stone, IAEA, INDC(NDS)-0833, 2021). A site's number counts its element's sites in the structure's order.", "Spin–orbit coupling is left out, which can move the gradients at and beside Pb. In our tests it moved some heavy elements' by next to nothing, and Bi's in Bi₂Se₃ by over half.", "We haven't compared a gradient at Pb1 and Pb2 with measurement, so the known error doesn't cover it.", "The remaining notes are on the crystal's structure and ground state.", "Without spin–orbit coupling, the gap in r²SCAN+rVV10 of a halide of Tl or Pb is typically about 10% too narrow.", "With spin–orbit coupling a gap in r²SCAN+rVV10 is usually too narrow, so it needn't be nearer the real one than the gap without."], "caution": "Some of these results are doubtful; see the notes after them.", "values": {"sites": {"K": {"Vzz_1e21_V_per_m2": 1.02, "asymmetry": 0.39, "isotope": "39K", "quadrupole_coupling_size_MHz": 1.49, "highest_NQR_line_MHz": 0.761}, "Pb1": {"Vzz_1e21_V_per_m2": -6.47, "asymmetry": 0.58}, "Pb2": {"Vzz_1e21_V_per_m2": 3.57, "asymmetry": 0.52}, "Cl1": {"Vzz_1e21_V_per_m2": -3.4, "asymmetry": 0.87, "Vzz_axis": "at 84° to its shortest bond (to Pb)", "isotope": "35Cl", "quadrupole_coupling_size_MHz": 6.72, "highest_NQR_line_MHz": 3.76}, "Cl2": {"Vzz_1e21_V_per_m2": 2.55, "asymmetry": 0.15, "Vzz_axis": "at 21° to its shortest bond (to Pb)", "isotope": "35Cl", "quadrupole_coupling_size_MHz": 5.04, "highest_NQR_line_MHz": 2.53}, "Cl3": {"Vzz_1e21_V_per_m2": -3.5, "asymmetry": 0.82, "Vzz_axis": "at 68° to its shortest bond (to Pb)", "isotope": "35Cl", "quadrupole_coupling_size_MHz": 6.92, "highest_NQR_line_MHz": 3.83}, "Cl4": {"Vzz_1e21_V_per_m2": -3.72, "asymmetry": 0.26, "Vzz_axis": "at 88° to its shortest bond (to Pb)", "isotope": "35Cl", "quadrupole_coupling_size_MHz": 7.34, "highest_NQR_line_MHz": 3.71}, "Cl5": {"Vzz_1e21_V_per_m2": 4.79, "asymmetry": 0.01, "Vzz_axis": "at 14° to its shortest bond (to Pb)", "isotope": "35Cl", "quadrupole_coupling_size_MHz": 9.46, "highest_NQR_line_MHz": 4.73}}}, "structure": {"cell": {"a": 8.81, "b": 7.871, "c": 12.41, "beta": 89.99}, "sites": [["K", "4e", 0.0088, 0.0514, 0.3302], ["Pb", "4e", 0.2449, 0.5689, 0.4931], ["Pb", "4e", 0.5066, 0.0122, 0.3248], ["Cl", "4e", 0.0423, 0.1787, 0.0843], ["Cl", "4e", 0.2637, 0.689, 0.7223], ["Cl", "4e", 0.2701, 0.1559, 0.8113], ["Cl", "4e", 0.2747, 0.5386, 0.9988], ["Cl", "4e", 0.4571, 0.167, 0.0978]], "relaxed_in": "r²SCAN+rVV10", "starting_structure": "a measured one from the Crystallography Open Database"}, "ground_state": {"method": "r²SCAN+rVV10", "program": "dft", "energy_above_hull_meV_per_atom": 0, "magnetic_order": "none"}, "notes_on_the_results": {"notes": ["By Löwdin's projections, Cl3's p orbital along the axis of Vzz holds 1.90 electrons, and the two across it 1.81 each on average; Cl4's p orbital along the axis of Vzz holds 1.88 electrons, and the two across it 1.83 each on average; Cl5's p orbital along the axis of Vzz holds 1.76 electrons, and the two across it 1.85 each on average. These counts move charge from anions to cations, so they compare only between sites with like neighbours, and to about 0.03 electron. In our tests an imbalance of under 0.2 electron followed the gradient poorly.", "Where the asymmetry is near 1, Vzz's sign and axis say little.", "The remaining notes are on the crystal's structure and ground state.", "The crystal's relaxation moved far from the starting structure.", "The ground state's band edges weren't searched for again with spin–orbit coupling, so its gap with that may be too wide."]}, "run_times": {"this_property": ["r²SCAN+rVV10 single point with electric field gradients (32 atoms, 48 k-points): 18 s on 16 vCPUs (AMD EPYC).", "r²SCAN+rVV10 single point (32 atoms, 48 k-points): 34 s on 16 vCPUs (AMD EPYC).", "Together these used 14 vCPU-minutes."]}}